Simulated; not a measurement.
{"formula": "Cu3Al", "space_group": "Pm-3m", "property": "plasma frequency and Fermi velocity", "method": {"name": "r²SCAN", "program": "The DFT code and BoltzTraP2 26.3.1", "known_error": "In our tests on 28 metals, its plasma frequencies missed the measured ones by 13% in the median and were mostly too high, most of all in the magnets Fe and FeSn, at 1.7 and 2.6 times the measured."}, "notes": ["BoltzTraP2 interpolated the bands from 168 irreducible k-points. The sums over the Fermi surface are at 300 K, without spin–orbit coupling. The plasma frequency is Drude's, unscreened. All electrons are taken to have one mean free path λ, which isn't calculated. Correlations that make electrons heavier are left out."], "values": {"plasma_frequency_eV": 9.27, "rms_fermi_velocity_1e5_m_per_s": 11.9, "resistivity_times_mean_free_path_1e-16_ohm_m2": 6.91}, "structure": {"cell": {"a": 3.642}, "sites": [["Cu", "3c", 0, 0.5, 0.5], ["Al", "1a", 0, 0, 0]], "relaxed_in": "r²SCAN", "starting_structure": "an ordered model of a disordered alloy, made by putting other elements into a structure from the Materials Project or the Crystallography Open Database and relaxing it with the learned potential PET-OMat"}, "ground_state": {"method": "r²SCAN", "program": "dft", "energy_above_hull_meV_per_atom": 11, "magnetic_order": "none"}, "notes_on_the_results": {"notes": ["The remaining notes are on the crystal's structure and ground state.", "The crystal lies 11 meV per atom above another structure of this formula, one from the Materials Project in space group Pmmn."]}, "run_times": {"this_property": ["r²SCAN single point with band energies, 3 runs (4 atoms, 11×11×11 k-mesh): from 5 s (bands at 168 k-points) to 9 s (bands at 320 k-points) on 4 vCPUs, summing to 21 s.", "BoltzTraP2, band interpolation and Boltzmann transport, 2 runs (4 atoms, 3 bands): 7 s (70 irreducible k-points) and 11 s (168 irreducible k-points) on 4 vCPUs (AMD EPYC).", "Together these used 2.6 vCPU-minutes."]}}